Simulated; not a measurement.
{"formula": "TlYSe2", "space_group": "R-3m", "property": "large polarons", "method": {"name": "r²SCAN+rVV10, by Fröhlich's model and Feynman's solution of it, from the band masses, the Born charges and the vibrations at Γ, with the response to a field in r²SCAN", "program": "dft", "known_error": "In our tests on six simple semiconductors and halides, the electrons' coupling lay within 20% of the value that follows from measurements in five (listed by Devreese, arXiv:cond-mat/0004497) and was half of it in CuCl (whose measured phonon we took from memory), and holes, edges of d or f bands and compounds of Pb, Bi or Po weren't tested."}, "notes": ["Spin–orbit coupling is left out. Where an edge is made of the levels of Tl or Se, other than s levels, it can change that carrier's mass severalfold, and the other values change with the mass.", "Masses are in electron masses, at the polar phonons' energy from each band edge, and α is the Fröhlich coupling. The model leaves out short-range forces, which can trap a carrier whatever its α.", "Here k is in the reciprocal vectors of the cell that is given.", "The remaining notes are on the crystal's structure and ground state.", "The gap in r²SCAN+rVV10 is typically 20 to 30% too narrow, by our tests."], "caution": "Some of these results are doubtful; see the notes after them.", "structure": {"cell": {"a": 4.141, "c": 23.077}, "sites": [["Tl", "3a", 0, 0, 0], ["Y", "3b", 0, 0, 0.5], ["Se", "6c", 0, 0, 0.2354]], "relaxed_in": "r²SCAN+rVV10", "starting_structure": "a calculated one from the Materials Project"}, "values": {"electron_frohlich_coupling": 2.29, "electron_polaron_binding_meV": 48, "electron_polaron_mass_m_e": 1.4, "hole_frohlich_coupling": 1.22, "hole_polaron_binding_meV": 26, "hole_polaron_mass_m_e": 0.34, "mean_longitudinal_polar_phonon_meV": 21}, "ground_state": {"method": "r²SCAN+rVV10", "program": "dft", "energy_above_hull_meV_per_atom": 0, "magnetic_order": "none"}, "notes_on_the_results": {"notes": ["ε∞ is 7.36 and ε₀ is 20.3, and 1/ε∞ − 1/ε₀, as a mean over directions, is 0.0864. The longitudinal polar modes that screen most lie between 10 and 28 meV.", "Electrons, at a point near k = (0, 0.47, 1.13): the conductivity mass is 0.72, and α uses ⟨√m⟩² = 1.0. Summed over the polar modes, α is 2.29, and with a mean phonon of 20 meV the length √(ħ/2mω) is 13.7 Å. The polaron is bound by 48.2 meV, and its mass is 1.4. With the band's anisotropy, the coupling is taken to add to the polaron's mass as α = 3.06 would in a round band. By direction and band, the masses run from about 0.32 to 2.9 or more, so one mass stands for them only roughly.", "Holes, at the zone-boundary point k = (0, 0, 1.5): the conductivity mass is 0.27, and α uses ⟨√m⟩² = 0.29. Summed over the polar modes, α is 1.22, and with a mean phonon of 21 meV the length √(ħ/2mω) is 25.3 Å. The polaron is bound by 25.7 meV, and its mass is 0.34. With the band's anisotropy, the coupling is taken to add to the polaron's mass as α = 1.35 would in a round band.", "With so narrow a calculated gap, ε∞ and a light band's mass can be far off, and the polarons' values with them."]}, "run_times": {"this_property": ["r²SCAN+rVV10 finite-difference Γ-point phonons with their ground state (4 atoms, 196 k-points): 13 s on 16 vCPUs (AMD EPYC).", "r²SCAN DFPT permittivity and Born charges with their ground state (4 atoms, 196 k-points, further k-points of its own for the field's response): 28 s on 4 vCPUs (Intel Xeon Platinum 8488C).", "r²SCAN+rVV10 single point with band energies, 3 runs (4 atoms, 100 k-points): from 4 s (bands at 1 k-point) to 12 s (bands at 197 k-points) on 4 vCPUs (AMD EPYC), summing to 22 s.", "Together these used 6.8 vCPU-minutes."]}}